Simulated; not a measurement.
{"formula": "TiGeAs", "space_group": "P4/nmm", "property": "optical response and colour of a metal", "method": {"name": "r²SCAN", "program": "dft", "known_error": "In our tests on 21 metals, its reflectance near 633 nm missed the measured one by 4 percentage points in the median, but by 19 to 28 in copper, TiN and AuAl₂, and in an earlier test by 38 in VN."}, "notes": ["The spectrum is that of independent particles, without local fields or spin–orbit coupling. The free electrons' damping isn't calculated, but taken as 0.1 eV. The transitions between bands are smeared by 0.1 eV, and their lifetimes, which would smooth peaks and dips, are left out.", "A reflectance is a flat surface's at normal incidence, and the colour is that of its mirror reflection in daylight. They and ε are means over polarisations. The film is free-standing and has that mean ε, and the sunlight is AM1.5G. The sphere is far smaller than the wavelength, and a value for a range is a mean over photon energy.", "The lowest plasmon is taken as the first energy at which ε₁ rises through zero with an ε₂ under 2, or under 5 if that zero is sharp. The strongest peak of energy loss can lie far higher. Over 8 eV ε₁ often grazes zero, so the plasmon can be many eV wide, and another zero could have counted. Its energy hasn't been tested against measurement."], "structure": {"origin_choice": 2, "cell": {"a": 3.544, "c": 7.92}, "sites": [["Ti", "2c", 0.25, 0.25, 0.2672], ["Ge", "2a", 0.75, 0.25, 0], ["As", "2c", 0.25, 0.25, 0.6154]], "relaxed_in": "r²SCAN", "starting_structure": "a calculated one from the Alexandria database"}, "values": {"unscreened_plasma_energy_of_free_electrons_eV": 4.71, "least_unscreened_plasma_energy_over_polarisations_eV": 2.23, "polarisation_of_plasmon_and_onset": "across c", "lowest_plasmon_eV": 19.05, "interband_onset_eV": null, "reflectance_percent": {"450 nm": 56, "550 nm": 50, "633 nm": 48, "650 nm": 48}, "permittivity_at_633_nm": {"ε1": 18, "ε2": 19}, "interband_ε2": {"0.5 eV": 20, "0.75 eV": 20, "1 eV": 17, "1.25 eV": 15, "1.5 eV": 13, "2 eV": 19, "3 eV": 28, "5 eV": 13}, "colour_CIELAB": {"L*": 76, "a*": 2, "b*": -5, "C*": 5}, "sunlight_absorbed_by_an_opaque_piece_percent": 47, "daylight_through_a_10_nm_film_percent": 19, "width_of_hyperbolic_range_eV": 0.0, "absorption_of_a_small_sphere_in_water_um2_per_um3": {"400 to 700 nm": 7.1, "700 to 1350 nm": 5.5}, "mean_interband_ε2_from_800_to_2500_nm": 17}, "ground_state": {"method": "r²SCAN", "program": "dft", "energy_above_hull_meV_per_atom": 129, "magnetic_order": "none"}, "notes_on_the_results": {"notes": ["The free electrons' plasma energy is 4.71 eV (5.5 across c and 2.2 along c). The plasmon is given for light polarised across c, where the crystal conducts best. That polarisation's ε₁ first rises through zero at 1.31 eV, but with an ε₂ of 14 that is too damped to count as a plasmon. The lowest zero that is sharp, or has little loss, is the plasmon at 19.05 eV.", "Up to 8 eV, the mean ε₂ of the transitions between bands has a local peak of 30 at 2.8 eV. For light polarised across c, the ε₂ of the transitions between bands is already over 1 at 0.3 eV, the lowest energy that is looked at, so no onset is given. A clear window, in which it stays under 1 just above the plasmon, is looked for only where the plasmon lies under 5 eV.", "At 633 nm, depending on the polarisation, it reflects 47% across c and 52% along c, a contrast of 5 points.", "Between 0.5 and 5 eV, a small sphere of it in water absorbs with its most prominent peak at 1.34 eV, where its cross-section for each volume is 7.2 μm² per μm³ and ε is 1.2 + 14i for the polarisation that absorbs most. By 5 eV that cross-section has risen further, to 36. The sphere's plasmon needs ε₁ near −3.5 and a small ε₂.", "From 0.40 eV to 1.30 eV, ε₁ is negative for one polarisation and positive for another, and that is the widest of several such stretches. But to count as hyperbolic it has to be larger in size than ε₂ in both, and no such range is 0.05 eV wide. Within that stretch it comes nearest at 0.77 eV, where ε is −27 + 27i across c and 17 + 17i along c."]}, "run_times": {"this_property": ["r²SCAN single point with independent-particle optics (6 atoms, 576 k-points, 83 bands, k·p interpolation between the k-points): 51 s on 4 vCPUs (Intel Xeon)."]}}